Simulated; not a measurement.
{"formula": "LaGaN", "space_group": "Cmcm", "property": "band gap", "method": {"name": "HSE06, without phonons or spin–orbit coupling", "program": "dft", "known_error": "In our tests HSE06 closed several narrow gaps, of up to 0.3 eV, and an optical one of 0.75 eV. A zero can also be false where the real crystal has a lower symmetry."}, "notes": ["The calculation keeps the crystal's symmetry, so it could miss a gap that needs orbitals or charges to order, or atoms to pair."], "structure": {"cell": {"a": 3.723, "b": 14.43, "c": 4.079}, "sites": [["La", "4c", 0, 0.1606, 0.25], ["Ga", "4c", 0, 0.4587, 0.25], ["N", "4c", 0, 0.326, 0.25]], "relaxed_in": "r²SCAN", "starting_structure": "a calculated one from the Alexandria database"}, "values": {"band_gap_eV": 0.0}, "ground_state": {"method": "r²SCAN", "program": "dft", "energy_above_hull_meV_per_atom": 76, "band_gap_eV": 0.0, "magnetic_order": "none"}, "notes_on_the_results": {"notes": ["The remaining notes are on the crystal's structure and ground state.", "The crystal's relaxation began in space group P2_1/m with 6 atoms in the primitive cell, and ended within 0.03 Å of the higher symmetry of space group Cmcm.", "The crystal lies 76 meV per atom above another structure of this formula, one built by analogy with a form of AcGaN, in space group R-3m."]}, "run_times": {"this_property": ["HSE06 single point with band energies (6 atoms, 140 k-points, bands at 7 k-points): 78 s on 16 vCPUs (AMD EPYC)."]}}